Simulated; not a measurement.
{"formula": "LiBaYS3", "space_group": "Cmcm", "property": "relaxed structure and formation energy", "method": {"name": "r²SCAN", "program": "dft", "known_error": "On compounds other than oxides and halides in our tests, it missed measured formation enthalpies by 0.06 eV per atom and volumes by 1.6% on average. Its competing phases and elements may have used any of our builds. Put on one zero, their energies agreed within 0.13 meV per atom in nine of ten, but about one magnetic run in fifty ended in another state."}, "notes": ["A learned potential took the relaxation's first steps, and DFT finished it. No distortion of lower symmetry was looked for, except any that an order of spins or orbitals brings, so the crystal may be unstable against one.", "The hull is built from a list of measured and predicted phases of these elements, in the same method. Most of those were relaxed by a learned potential and then loosely by DFT, which in a few left the potential's cell as it was.", "In our tests the cohesive energies of 22 transition metals missed by 0.4 eV per atom on average, and a compound carries its elements' errors in proportion.", "A label such as S1 counts that element's sites, in the structure's order.", "The gap in r²SCAN is typically 20 to 30% too narrow, by our tests."], "values": {"formation_energy_eV_per_atom": -2.257, "energy_above_hull_meV_per_atom": 0, "cohesive_energy_eV_per_atom": 5.02, "band_gap_eV": 2.25, "gap_is_direct": false, "least_direct_gap_eV": 2.42, "density_g_per_cm3": 3.84, "volume_Å3_per_atom": 23.72, "magnetic_order": "none", "dimensions_of_bonding": 3, "is_polar": false, "nearest_neighbours_Å": {"Li–S": 2.37, "Y–S": 2.72, "Ba–S": 3.17}, "neighbours": {"Li": "4 S (2 at 2.37 and 2 at 2.42 Å) [LiS₄ tetrahedron, angles 108 to 116°]", "Ba": "8 S (2 at 3.17, 4 at 3.29 and 2 at 3.56 Å)", "Y": "6 S (2 at 2.72 and 4 at 2.77 Å) [YS₆ octahedron, angles 85 to 95°]", "S1": "2 Li at 2.42 Å (116° apart), 2 Y at 2.72 Å and 2 Ba at 3.17 Å", "S2": "1 Li at 2.37 Å, 2 Y at 2.77 Å and 3 Ba (2 at 3.29 and 1 at 3.56 Å)"}, "shortest_distances_of_other_pairs_Å": {"Li–Y": 3.31, "Li–Ba": 3.68}, "lowest_mixture_of_other_formulas": [{"formula": "BaY2S4", "space_group": "Pnma", "share_of_atoms": 0.583, "formation_energy_eV_per_atom": -2.488, "structure_is_from": "the Materials Project"}, {"formula": "Li2S", "space_group": "Fm-3m", "share_of_atoms": 0.25, "formation_energy_eV_per_atom": -1.511, "structure_is_from": "the Materials Project"}, {"formula": "BaS", "space_group": "Fm-3m", "share_of_atoms": 0.167, "formation_energy_eV_per_atom": -2.428, "structure_is_from": "the Materials Project"}], "energy_above_that_mixture_meV_per_atom": -23}, "structure": {"cell": {"a": 4.094, "b": 13.51, "c": 10.293}, "sites": [["Li", "4c", 0, 0.4708, 0.25], ["Ba", "4c", 0, 0.7448, 0.25], ["Y", "4a", 0, 0, 0], ["S", "4c", 0, 0.066, 0.25], ["S", "8f", 0, 0.3699, 0.0611]], "relaxed_in": "r²SCAN", "before_relaxation": {"source": "a calculated one, made by putting other elements into a structure from the Materials Project or the Crystallography Open Database and relaxing it with the learned potential PET-OMat", "space_group": "Cmcm", "cell": {"a": 4.099, "b": 13.617, "c": 10.312}, "sites": [["Li", "4c", 0, 0.4715, 0.25], ["Ba", "4c", 0, 0.745, 0.25], ["Y", "4a", 0, 0, 0], ["S", "4c", 0, 0.0659, 0.25], ["S", "8f", 0, 0.3706, 0.0611]]}}, "notes_on_the_results": {"notes": ["Through its 4 S, Li shares edges with 3 Ba and 4 Y, and corners with 2 Li (Li–S–Li 116°) and 4 Ba. Through its 8 S, Ba shares faces with 2 Ba, edges with 3 Li, 4 Ba and 6 Y, and corners with 4 Li and 4 Y. Through its 6 S, Y shares edges with 4 Li, 6 Ba and 2 Y, and corners with 4 Ba and 2 Y (Y–S–Y 142°).", "The formation energy is relative to bcc Li, bcc Ba, hcp Y (ferromagnetic in r²SCAN, unlike the real metal; the moments lower that metal by about 40 meV per Y atom) and orthorhombic S₈.", "No other structure of this formula was found to lie lower.", "No moments survive from a start with parallel spins.", "The band gap is indirect, from Γ to the zone-boundary point k = (0, 1, 0). The least direct gap lies at the zone-boundary point k = (0, 1, 0). Here k is in the reciprocal axes of the conventional cell."]}, "run_times": {"relaxation_and_ground_state": ["The learned potential PET-MAD, first guess at the structure, which DFT may not use (12 atoms): 11 s on 4 vCPUs (AMD EPYC).", "r²SCAN single point, 2 runs (12 atoms): 8 s (144 k-points) and 21 s (48 k-points, spin-polarised) on 4 vCPUs.", "r²SCAN relaxation (12 atoms, 48 k-points, 4 steps): 11 s on 4 vCPUs (AMD EPYC).", "r²SCAN single point with band energies (12 atoms, 48 k-points, bands at 66 k-points): 4 s on 16 vCPUs (AMD EPYC).", "r²SCAN single point with band energies (12 atoms, 48 k-points, bands at 22 k-points): 9 s on 4 vCPUs (AMD EPYC).", "Together these used 5.1 vCPU-minutes."]}}